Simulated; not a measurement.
{"formula": "Sr2BiGeSe5", "space_group": "Cmc2_1", "property": "plasma frequency and Fermi velocity", "method": {"name": "r²SCAN+rVV10", "program": "The DFT code and BoltzTraP2 26.3.1", "known_error": "In our tests on 28 metals, its plasma frequencies missed the measured ones by 13% in the median and were mostly too high, most of all in the magnets Fe and FeSn, at 1.7 and 2.6 times the measured."}, "notes": ["BoltzTraP2 interpolated the bands from 599 irreducible k-points. The sums over the Fermi surface are at 300 K, without spin–orbit coupling. The plasma frequency is Drude's, unscreened. All electrons are taken to have one mean free path λ, which isn't calculated. Correlations that make electrons heavier are left out."], "caution": "Some of these results are doubtful; see the notes after them.", "values": {"plasma_frequency_eV": 2.18, "rms_fermi_velocity_1e5_m_per_s": 10.5, "resistivity_times_mean_free_path_1e-16_ohm_m2": 109, "lowest_plasma_frequency_eV": 0.17, "highest_plasma_frequency_eV": 3.75, "resistivity_times_mean_free_path_along_best_axis_1e-16_ohm_m2": 36.6, "resistivity_times_mean_free_path_along_worst_axis_1e-16_ohm_m2": null}, "structure": {"cell": {"a": 4.415, "b": 18.163, "c": 12.443}, "sites": [["Sr", "4a", 0, 0.114, 0], ["Sr", "4a", 0, 0.1205, 0.3558], ["Bi", "4a", 0, 0.2059, 0.6532], ["Ge", "4a", 0, 0.449, 0.2526], ["Se", "4a", 0, 0.0301, 0.671], ["Se", "4a", 0, 0.289, 0.9997], ["Se", "4a", 0, 0.3201, 0.3189], ["Se", "4a", 0, 0.3553, 0.677], ["Se", "4a", 0, 0.495, 0.9264]], "relaxed_in": "r²SCAN+rVV10", "starting_structure": "a calculated one from the Alexandria database"}, "ground_state": {"method": "r²SCAN+rVV10", "program": "dft", "energy_above_hull_meV_per_atom": 26, "magnetic_order": "none"}, "notes_on_the_results": {"notes": ["The plasma frequency is 3.75 eV along a, 0.30 along c and 0.17 along b, with a root mean square of 2.18. On their own k-mesh, these sums have 0.046 states per eV and atom at the Fermi level.", "The resistivity times λ is 36.6 × 10⁻¹⁶ Ω m² along a, 5100 along c and 18000 along b, with a harmonic mean of 109. A product of over 999 isn't given as a value, since it is only rough, and the k-mesh's noise can make it far too low.", "A plasma frequency under 0.2 eV may be mostly the k-mesh's noise.", "Its free electrons move almost only along one direction. Such a metal often opens a gap by a Peierls distortion, which needs a larger cell or less symmetry than the relaxation allows.", "The remaining notes are on the crystal's structure and ground state.", "Spin–orbit coupling takes the ground state's density of states at the Fermi level from 0.05 to 0.12 per eV per atom."]}, "run_times": {"this_property": ["r²SCAN+rVV10 single point with band energies, 7 runs (18 atoms, 120 k-points): from 30 s (bands at 48 k-points) to 2.6 min (bands at 320 k-points) on 16 vCPUs (AMD EPYC), summing to 11 min.", "BoltzTraP2, band interpolation and Boltzmann transport, 4 runs (18 atoms, 4 bands): from 2 s (96 irreducible k-points) to 3 s (599 irreducible k-points) on 4 vCPUs (Intel Xeon), summing to 10 s.", "Together these used 3.0 vCPU-hours."]}}